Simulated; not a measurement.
{"formula": "Mg5ZrPd6", "space_group": "Immm", "property": "electric field gradients and quadrupole couplings", "method": {"name": "r²SCAN", "program": "our DFT code", "known_error": "In our tests on 74 crystals, 83 quadrupole couplings of various elements lay typically 10% from the measured ones, and within 25% four times in five, though small ones can be far off."}, "notes": ["The gradients are for atoms at rest. Vzz is the tensor's principal value of largest size. A coupling is the size of eQVzz/h, for the isotope's tabulated quadrupole moment Q (Stone, IAEA, INDC(NDS)-0833, 2021). A site's number counts its element's sites in the structure's order."], "caution": "Some of these results are doubtful; see the notes after them.", "structure": {"cell": {"a": 4.577, "b": 6.321, "c": 13.556}, "sites": [["Mg", "2a", 0, 0, 0], ["Mg", "4i", 0, 0, 0.3313], ["Mg", "4j", 0.5, 0, 0.1669], ["Zr", "2d", 0.5, 0, 0.5], ["Pd", "4h", 0, 0.2521, 0.5], ["Pd", "8l", 0, 0.2513, 0.1657]], "relaxed_in": "r²SCAN", "starting_structure": "a calculated one from the Alexandria database"}, "values": {"sites": {"Mg1": {"Vzz_1e21_V_per_m2": -0.26, "asymmetry": 0.55, "Vzz_axis": "along c", "isotope": "25Mg", "quadrupole_coupling_size_MHz": 1.23, "highest_NQR_line_MHz": 0.35}, "Mg2": {"Vzz_1e21_V_per_m2": -0.26, "asymmetry": 0.59, "Vzz_axis": "along a", "isotope": "25Mg", "quadrupole_coupling_size_MHz": 1.26, "highest_NQR_line_MHz": 0.358}, "Mg3": {"Vzz_1e21_V_per_m2": -0.06, "asymmetry": 0.74, "Vzz_axis": "along c", "isotope": "25Mg", "quadrupole_coupling_size_MHz": 0.286, "highest_NQR_line_MHz": 0.079}, "Zr": {"Vzz_1e21_V_per_m2": -1.95, "asymmetry": 0.32, "isotope": "91Zr", "quadrupole_coupling_size_MHz": 8.29, "highest_NQR_line_MHz": 2.44}, "Pd1": {"Vzz_1e21_V_per_m2": -3.24, "asymmetry": 0.93, "isotope": "105Pd", "quadrupole_coupling_size_MHz": 51.7, "highest_NQR_line_MHz": 13.9}, "Pd2": {"Vzz_1e21_V_per_m2": 6.73, "asymmetry": 0.14, "isotope": "105Pd", "quadrupole_coupling_size_MHz": 107, "highest_NQR_line_MHz": 32.1}}}, "ground_state": {"method": "r²SCAN", "program": "our DFT code", "energy_above_hull_meV_per_atom": 2, "magnetic_order": "none"}, "notes_on_the_results": {"notes": ["At Mg3, a coarser mesh of k-points changes the gradient by 19%.", "The gradient at Pd1 and Pd2 is what is left of large parts that cancel. In our repeats of gradients over 0.3 × 10²¹ V/m² that passed our other checks, our DFT code's and VASP's sizes differed by over a quarter at 3 of 36 sites of Pd and 12 of 55 of Pt.", "At Zr, Pd1 and Pd2, a coarser mesh of k-points may change the gradient by up to a quarter, or by 0.04 × 10²¹ V/m² where it is small.", "Where the asymmetry is near 1, Vzz's sign and axis say little."]}, "run_times": {"this_property": ["Our DFT code, r²SCAN single point with electric field gradients, 2 runs (12 atoms): 10 s (480 k-points) and 15 s (960 k-points) on 16 vCPUs (AMD EPYC)."]}}